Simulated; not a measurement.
{"formula": "Y3Fe5O12", "space_group": "Ia-3d", "property": "the elastic constants, and the bulk, shear and Young's moduli", "method": {"name": "small strains, starting from the crystal as relaxed in r²SCAN+U (U = 2.5 eV on Fe)", "program": "our DFT code", "run_in": "r²SCAN+U", "as_run": ["Our DFT code strained the relaxed crystal, in r²SCAN+U."], "in_general": "The cell is strained slightly along each independent direction, its atoms are relaxed, and the elastic constants are read from the stresses, in the ground state's own method and magnetic order. The moduli are Hill's means for a dense polycrystal at 0 K. They say how a perfect crystal gives at first, and nothing of when it yields or breaks. Our DFT code, VASP or ABINIT gives the forces and stresses, and our own scripts fit the constants to them. Outside our DFT code they also relax the atoms, and they correct VASP's stress for its cutoff."}, "notes": ["Our DFT code strained the relaxed crystal, in r²SCAN+U."], "values": {"bulk_modulus_in_GPa": 165, "shear_modulus_in_GPa": 77, "Young's_modulus_in_GPa": 199}, "structure": {"cell": {"a": 12.394}, "sites": [["Y", "24c", 0.125, 0, 0.25], ["Fe", "16a", 0, 0, 0], ["Fe", "24d", 0.375, 0, 0.25], ["O", "96h", 0.0268, 0.0568, 0.6507]], "relaxed_in": "r²SCAN+U (U = 2.5 eV on Fe)", "starting_structure": "a measured one from the Crystallography Open Database"}, "notes_on_the_results": {"notes": ["Elastic constants in GPa (atoms relaxed under strains of about 1%): C₁₁ = 269, C₁₂ = 113, C₄₄ = 75.6.", "A polycrystal, by Hill's mean: bulk modulus 165 GPa, shear modulus 76.5 GPa, Young's modulus 199 GPa, Poisson's ratio 0.30."]}, "run_times": {"this_calculation": ["Our DFT code, r²SCAN+U relaxation in a fixed cell for the elastic constants (80 atoms, 3×3×3 k-mesh, spin-polarised, 6 steps): 59 s on one H100 GPU.", "Our DFT code, r²SCAN+U relaxation in a fixed cell for the elastic constants, 2 runs (80 atoms, 3×3×3 k-mesh, spin-polarised): 82 s (2 steps) and 7.3 min (6 steps) on 16 vCPUs (AMD EPYC).", "Together these used 2.3 vCPU-hours and 59 s of an H100."]}}